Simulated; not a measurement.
{"material": "amorphous Ta₃₆Zr₂₈Y₂₀Sc₁₆ oxide", "nominal_atomic_percent": {"O": 66.67, "Sc": 5.33, "Ta": 12.0, "Y": 6.67, "Zr": 9.33}, "how_its_cells_were_made": "The learned potential PET-MAD-S 1.6 cooled 6 melts of about 100 atoms (starting temperature 4200 to 4500 K) at 92 to 99 K/ps, with its pressure corrected to DFT's, to 45% of their starting temperature, and then to 300 K in a few ps. VASP, in r²SCAN+rVV10 without spin, then relaxed each glass's atoms and volume at 0 K. Springs kept the hot anions from pairing. So fast a quench leaves more disorder than a real glass has, and the composition may really crystallise or unmix.", "cell": "Number 1 of 6. One cell's values scatter about the glass's.", "atoms_in_the_cell": {"O": 66, "Sc": 5, "Ta": 12, "Y": 7, "Zr": 9}, "structure": {"method": "A learned potential's quench, last relaxed in r²SCAN+rVV10 by our DFT code.", "cubic_cell_side_angstrom": 10.922, "positions_angstrom": {"O": [[10.57, 8.73, 1.34], [8.49, 7.84, 2.77], [10.7, 2.64, 4.62], [7.71, 10.26, 1.95], [5.78, 5.39, 2.87], [1.75, 2.89, 2.66], [1.99, 5.49, 4.69], [9.34, 0.63, 3.33], [4.23, 3.75, 5.77], [8.46, 4.85, 8.71], [3.1, 9.2, 8.34], [8.53, 5.83, 4.75], [10.66, 6.04, 10.72], [4.64, 10.22, 3.04], [0.98, 0.32, 1.69], [3.17, 5.4, 2.28], [0.13, 6.04, 2.75], [3.65, 6.69, 10.0], [8.06, 7.19, 7.3], [6.97, 8.35, 4.67], [8.11, 10.55, 5.59], [3.71, 7.2, 4.04], [6.29, 1.8, 6.88], [2.14, 4.1, 0.0], [1.11, 6.98, 8.68], [3.34, 5.98, 7.27], [7.89, 2.98, 3.59], [3.42, 3.54, 8.61], [6.02, 10.9, 10.6], [6.06, 5.7, 9.98], [8.53, 3.65, 6.36], [2.07, 7.34, 1.14], [5.46, 7.8, 8.08], [6.4, 1.45, 2.09], [3.5, 9.79, 0.41], [9.99, 2.56, 1.93], [0.93, 9.64, 9.93], [7.68, 3.01, 0.67], [5.0, 4.08, 0.75], [3.47, 1.45, 6.83], [3.55, 1.72, 0.85], [8.0, 10.19, 8.94], [5.63, 2.58, 9.26], [8.37, 2.23, 8.85], [10.29, 9.1, 4.6], [1.43, 10.41, 6.79], [5.87, 4.67, 7.62], [1.61, 8.59, 3.26], [8.98, 0.5, 0.13], [10.16, 1.67, 7.17], [1.11, 0.39, 4.4], [5.39, 10.47, 8.15], [6.0, 5.96, 5.22], [10.36, 5.38, 7.2], [8.59, 7.74, 10.62], [1.2, 7.91, 6.27], [8.17, 5.46, 2.15], [10.73, 3.35, 9.6], [5.78, 7.79, 2.64], [1.09, 3.61, 7.46], [5.41, 9.77, 5.75], [10.24, 9.14, 8.04], [3.16, 9.44, 5.1], [1.45, 1.26, 9.0], [5.97, 8.34, 10.9], [4.45, 3.28, 3.15]], "Sc": [[4.81, 0.25, 1.3], [1.7, 6.12, 10.53], [7.01, 3.93, 9.85], [4.66, 9.3, 9.74], [1.45, 5.86, 6.67]], "Ta": [[4.91, 8.8, 4.13], [1.16, 9.42, 4.98], [9.81, 3.6, 7.91], [0.42, 1.61, 2.93], [4.79, 2.9, 7.32], [1.18, 8.84, 8.16], [1.92, 6.68, 3.07], [1.7, 3.03, 9.26], [8.34, 1.33, 1.69], [7.18, 6.62, 3.56], [4.77, 6.17, 8.51], [3.34, 3.4, 1.52]], "Y": [[7.12, 9.12, 6.99], [9.62, 6.87, 8.83], [8.54, 1.72, 5.37], [9.69, 4.36, 3.54], [1.23, 1.72, 6.23], [10.08, 0.35, 9.08], [5.04, 6.49, 0.87]], "Zr": [[8.55, 9.62, 3.81], [7.63, 9.48, 0.04], [6.43, 3.53, 2.24], [7.58, 5.45, 6.57], [6.74, 0.99, 8.84], [1.49, 9.45, 0.95], [3.81, 10.39, 6.83], [4.24, 5.12, 4.34], [9.69, 6.99, 1.28]]}}, "density": {"method": "The volume that VASP's r²SCAN+rVV10 gave after the learned potential's quench.", "known_error": "It was 4% from the measured density (root mean square) in 45 oxide glasses and dense films.", "g_per_cm3": 6.24}, "thermal_conductivity": {"method": "Calculated by the harmonic theory of Allen and Feldman, in r²SCAN+rVV10 without spin, by our plane-wave PAW DFT code. That relaxed the cell's atoms again at its volume, to 0.003 eV/Å, and found its force constants by perturbation theory, at 500 eV and Γ. They were interpolated to 4×4×4 wavevectors, with the long-ranged forces of the Born charges. A mode's diffusivity sums its couplings to the others by the heat flux, and we gave that sum's delta function a Gaussian's standard deviation of 1.1 meV, which is four spacings of the lower half of the modes. The modes have Bose–Einstein statistics, and the structure is frozen at every temperature. Anharmonicity, the long free paths of sound waves, any electrons' heat and a film's interfaces are left out.", "known_error": "It usually reads low, and it failed its check on films. For about 55 bulk oxide glasses at room temperature, it gave a median 0.8 of the measured value, and 0.65 to 1.1 for eight in ten. About a quarter of those were measured as diffusivities, which we multiplied by our own heat capacities. For 19 oxide and nitride films the median was 0.8 too, but that range was 0.5 to 1.6, and it predicted the changes between one laboratory's films no better than assuming none. In–Zn and In–Ga–Zn oxides read 0.45 to 0.75, and no oxide of Hf or Zr could be checked. Other temperatures are nearly unchecked, and the cold values can be much lower still, as Si₃N₄'s was at 100 K.", "at_300_k_w_per_m_k": 0.851, "along_x_y_and_z_at_300_k_w_per_m_k": [0.865, 0.901, 0.788], "by_temperature_w_per_m_k": {"100 K": 0.422, "150 K": 0.588, "200 K": 0.707, "250 K": 0.791, "300 K": 0.851, "400 K": 0.926, "500 K": 0.968, "600 K": 0.993}}, "dielectric_response": {"method": "Perturbation theory in r²SCAN+rVV10 by our DFT code, on a shifted 2×2×2 mesh, with the ions' part from the harmonic modes at Γ. One soft mode can dominate that part in a cell.", "known_error": "These weren't themselves checked against measurements. In 356 oxide cells both constants were a median 2% above those of a method in VASP, whose static constant erred by about 25% against measured oxides. That one was 1.6 to 1.8 times too high for five of nine films with much La or Zr, and only 0.4 to 0.6 of the four highest measured constants, those of Nb₂O₅, SrTa₂O₆, LaLuO₃ and a bismuth borate.", "electronic_dielectric_constant": 4.32, "static_dielectric_constant": 20.9, "mean_born_charges_e": {"O": -2.48, "Sc": 3.96, "Ta": 5.85, "Y": 4.0, "Zr": 5.1}}, "run_times": ["r²SCAN+rVV10 relaxation, perturbation theory with a field and Allen–Feldman sums in our DFT code (99 atoms): 574 s on 16 vCPUs (AMD EPYC)."]}